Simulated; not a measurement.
{"formula": "SrScZn2", "space_group": "P4/mmm", "property": "orbital make-up of the electronic states", "method": {"name": "r²SCAN, with Löwdin's projections of the states", "program": "our DFT code", "known_error": "In our tests on 61 crystals, our DFT code and VASP agreed within 0.05 eV on a centre and 1 point on a share nine times in ten, but another choice of orbitals often changes a share by 10 to 60% of itself, and typically moves a centre by 0.1 eV, or by 0.3 for an early metal's d and 0.7 for a metal's p."}, "notes": ["Our DFT code projects the states on free atoms' orbitals, made orthogonal by Löwdin's method, and our own script averages over energy, so counts and shares are approximate.", "A shell's centre is the mean energy of the middle 80% of its filled states, over all its element's atoms, and its marks are the means around their 10% and 90% points. Its count includes its share of the bonds, so a formally empty shell has one too.", "In our tests against measurement (in arXiv:1505.05245 and arXiv:2007.11150), r²SCAN put the d states of Zn and Cd 1.6 to 3.2 eV too high.", "Energies are from the Fermi level, and states are counted down to −17 eV. A shell may have gaps between its marks, so its centre is a mean and needn't be a level. Weight in a distant band can pull a mark far out, and the centre too.", "Densities of states are of both spins, and are converged to about 5%, except beside narrow peaks and in dips. Those at the Fermi level are averaged over about 0.1 eV, so beside a steep edge they take in its tail.", "The rest of the states lies in shells that aren't named, such as most elements' outer s, or in no orbital, as between the atoms. Most metals' empty p shells aren't projected on, so their neighbours' counts and shares take in part of that weight.", "The empty d shell of Sr is projected on for the shares, and not for the counts.", "The d shells of Sr and Sc are wide enough to take in part of the neighbours' states, so their weight in the filled states and at the Fermi level can be too high."], "structure": {"cell": {"a": 3.567, "c": 7.249}, "sites": [["Sr", "1a", 0, 0, 0], ["Sc", "1b", 0, 0, 0.5], ["Zn", "2h", 0.5, 0.5, 0.3086]], "relaxed_in": "r²SCAN", "starting_structure": "a calculated one from the Alexandria database"}, "values": {"filled_shells": {"Sc 3d": {"electrons_per_atom": 2.2, "centre_eV": -1.39, "lower_mark_eV": -4.5, "upper_mark_eV": -0.2}, "Zn 3d": {"electrons_per_atom": 10.0, "centre_eV": -7.18, "lower_mark_eV": -7.4, "upper_mark_eV": -7.0}}, "states_at_the_fermi_level_per_eV_per_atom": 0.73, "mean_states_per_eV_per_atom_in_ranges_from_the_fermi_level": {"−1.5 to 0 eV": 0.66, "−0.3 to 0 eV": 0.65, "0 to 0.3 eV": 0.63, "0 to 1.5 eV": 0.73}, "shares_at_the_fermi_level_percent": {"Sc 3d": 37, "Sr 4d": 25, "Zn 3d": 1, "the rest": 38}, "states_at_the_fermi_level_per_eV_per_atom_of_its_element": {"Sr 4d": 0.72, "Sc 3d": 1.07, "Zn 3d": 0.01}}, "ground_state": {"method": "r²SCAN", "program": "our DFT code", "energy_above_hull_meV_per_atom": 75, "magnetic_order": "none"}, "notes_on_the_results": {"notes": ["Within 1.5 eV of the Fermi level the density of states, per eV and atom and averaged over about 0.1 eV, is highest (1.22) at +1.35 eV. Within 1.5 eV of the Fermi level it is lowest (0.32) at the lower end of that range."]}, "run_times": {"this_property": ["Our DFT code, r²SCAN single point with density of states, 2 runs (4 atoms, 500 k-points, 2,916-point k-mesh for the density of states): 18 to 20 s each on 4 vCPUs (AMD EPYC).", "Of these, the runs added for the analysis of the shells (methods run: r²SCAN) used 72 vCPU-seconds.", "Of these, the runs added for the analysis of the Fermi level (methods run: r²SCAN) used 80 vCPU-seconds.", "A calculation may also rest on runs that weren't added for it."]}}